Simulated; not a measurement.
{"formula": "SrLaAl3O7", "space_group": "Cmm2", "property": "infrared spectrum", "method": {"name": "r²SCAN, from the harmonic vibrations at Γ and the Born charges", "program": "dft", "known_error": "In our tests of r²SCAN on 200 measured infrared and Raman lines of 41 crystals, half of the frequencies were within 1.6% and nine in ten within 7%, soft ones worst, but no intensity was compared with a measurement."}, "notes": ["By symmetry, the optical modes are 13A2, seen in Raman spectra alone; and 20A1 + 18B1 + 18B2, seen in both Raman and infrared spectra.", "Only a few kinds of bond are examined in naming a mode's motion, so it may also stretch others.", "The lines are at their harmonic, transverse frequencies. Stability away from Γ wasn't calculated. Intensities are areas, averaged over directions and for a mole of the formula as it's written. A relative one has the largest as 100, and is null where symmetry forbids the line. Brackets give the direction of the field that is absorbed. Only the main shares of the kinetic energy are given.", "The remaining notes are on the crystal's structure and ground state.", "The gap in r²SCAN is typically 20 to 30% too narrow, by our tests."], "caution": "Some of these results are doubtful; see the notes after them.", "values": {"infrared_active_lines": 56, "strongest_line_cm-1": 787, "its_intensity_km_per_mol": 942, "total_intensity_km_per_mol": 7891, "highest_polar_longitudinal_frequency_cm-1": 960, "lines": [{"frequency_cm-1": 68, "symmetry": "A2", "relative_intensity": null, "raman_active": true, "kinetic_energy": "La 66%, Sr 29%"}, {"frequency_cm-1": 79, "symmetry": "B2 (∥ b)", "relative_intensity": 0, "raman_active": true, "kinetic_energy": "La 65%, O 27%"}, {"frequency_cm-1": 91, "symmetry": "B1 (∥ a)", "relative_intensity": 0, "raman_active": true, "kinetic_energy": "Sr 58%, O 34%"}, {"frequency_cm-1": 92, "symmetry": "A2", "relative_intensity": null, "raman_active": true, "kinetic_energy": "Sr 58%, O 21%, La 20%"}, {"frequency_cm-1": 121, "symmetry": "A1 (∥ c)", "relative_intensity": 0, "raman_active": true, "kinetic_energy": "Sr 56%, La 41%"}, {"frequency_cm-1": 124, "symmetry": "B2 (∥ b)", "relative_intensity": 19, "raman_active": true, "kinetic_energy": "Sr 65%, O 22%"}, {"frequency_cm-1": 126, "symmetry": "B1 (∥ a)", "relative_intensity": 12, "raman_active": true, "kinetic_energy": "La 57%, O 25%, Al 16%"}, {"frequency_cm-1": 144, "symmetry": "B1 (∥ a)", "relative_intensity": 12, "raman_active": true, "kinetic_energy": "Sr 57%, O 30%"}, {"frequency_cm-1": 149, "symmetry": "A1 (∥ c)", "relative_intensity": 0, "raman_active": true, "kinetic_energy": "La 45%, Sr 37%"}, {"frequency_cm-1": 151, "symmetry": "B2 (∥ b)", "relative_intensity": 6, "raman_active": true, "kinetic_energy": "La 50%, O 28%"}, {"frequency_cm-1": 177, "symmetry": "B1 (∥ a)", "relative_intensity": 0, "raman_active": true, "kinetic_energy": "Sr 34%, Al 34%, O 28%"}, {"frequency_cm-1": 179, "symmetry": "B2 (∥ b)", "relative_intensity": 2, "raman_active": true, "kinetic_energy": "O 39%, La 32%, Al 27%"}, {"frequency_cm-1": 188, "symmetry": "A1 (∥ c)", "relative_intensity": 18, "raman_active": true, "kinetic_energy": "Sr 40%, La 31%, O 23%"}, {"frequency_cm-1": 190, "symmetry": "A2", "relative_intensity": null, "raman_active": true, "kinetic_energy": "O 70%, Al 28%"}, {"frequency_cm-1": 201, "symmetry": "A2", "relative_intensity": null, "raman_active": true, "kinetic_energy": "O 67%"}, {"frequency_cm-1": 204, "symmetry": "A1 (∥ c)", "relative_intensity": 24, "raman_active": true, "kinetic_energy": "Sr 34%, O 29%, La 23%"}, {"frequency_cm-1": 204, "symmetry": "B1 (∥ a)", "relative_intensity": 6, "raman_active": true, "kinetic_energy": "O 63%, Sr 20%, Al 18%"}, {"frequency_cm-1": 211, "symmetry": "B2 (∥ b)", "relative_intensity": 5, "raman_active": true, "kinetic_energy": "O 67%, Al 29%"}, {"frequency_cm-1": 219, "symmetry": "A1 (∥ c)", "relative_intensity": 0, "raman_active": true, "kinetic_energy": "O 67%, Al 20%"}, {"frequency_cm-1": 224, "symmetry": "A2", "relative_intensity": null, "raman_active": true, "kinetic_energy": "O 67%, Al 30%"}, {"frequency_cm-1": 229, "symmetry": "B2 (∥ b)", "relative_intensity": 20, "raman_active": true, "kinetic_energy": "O 69%, Al 20%"}, {"frequency_cm-1": 240, "symmetry": "B1 (∥ a)", "relative_intensity": 7, "raman_active": true, "kinetic_energy": "O 73%, Al 20%"}, {"frequency_cm-1": 248, "symmetry": "A2", "relative_intensity": null, "raman_active": true, "kinetic_energy": "O 92%"}, {"frequency_cm-1": 257, "symmetry": "B1 (∥ a)", "relative_intensity": 6, "raman_active": true, "kinetic_energy": "O 91%"}, {"frequency_cm-1": 265, "symmetry": "A1 (∥ c)", "relative_intensity": 0, "raman_active": true, "kinetic_energy": "O 72%, Al 25%"}, {"frequency_cm-1": 278, "symmetry": "B2 (∥ b)", "relative_intensity": 12, "raman_active": true, "kinetic_energy": "O 86%"}, {"frequency_cm-1": 282, "symmetry": "A1 (∥ c)", "relative_intensity": 7, "raman_active": true, "kinetic_energy": "O 83%"}, {"frequency_cm-1": 290, "symmetry": "B1 (∥ a)", "relative_intensity": 7, "raman_active": true, "kinetic_energy": "O 74%, Al 25%"}, {"frequency_cm-1": 296, "symmetry": "A1 (∥ c)", "relative_intensity": 8, "raman_active": true, "kinetic_energy": "O 56%, Al 37%"}, {"frequency_cm-1": 304, "symmetry": "A2", "relative_intensity": null, "raman_active": true, "kinetic_energy": "O 81%, Al 19%"}, {"frequency_cm-1": 317, "symmetry": "B2 (∥ b)", "relative_intensity": 1, "raman_active": true, "kinetic_energy": "O 69%, Al 30%"}, {"frequency_cm-1": 331, "symmetry": "B1 (∥ a)", "relative_intensity": 5, "raman_active": true, "kinetic_energy": "O 64%, Al 35%"}, {"frequency_cm-1": 335, "symmetry": "A1 (∥ c)", "relative_intensity": 0, "raman_active": true, "kinetic_energy": "O 63%, Al 35%"}, {"frequency_cm-1": 353, "symmetry": "A1 (∥ c)", "relative_intensity": 2, "raman_active": true, "kinetic_energy": "O 83%"}, {"frequency_cm-1": 355, "symmetry": "B2 (∥ b)", "relative_intensity": 29, "raman_active": true, "kinetic_energy": "O 75%, Al 24%"}, {"frequency_cm-1": 373, "symmetry": "B1 (∥ a)", "relative_intensity": 71, "raman_active": true, "kinetic_energy": "O 71%, Al 29%"}, {"frequency_cm-1": 383, "symmetry": "A2", "relative_intensity": null, "raman_active": true, "kinetic_energy": "O 62%, Al 36%"}, {"frequency_cm-1": 386, "symmetry": "B2 (∥ b)", "relative_intensity": 48, "raman_active": true, "kinetic_energy": "O 70%, Al 30%"}, {"frequency_cm-1": 391, "symmetry": "A2", "relative_intensity": null, "raman_active": true, "kinetic_energy": "O 65%, Al 35%"}, {"frequency_cm-1": 420, "symmetry": "B1 (∥ a)", "relative_intensity": 0, "raman_active": true, "kinetic_energy": "O 62%, Al 37%"}, {"frequency_cm-1": 420, "symmetry": "B2 (∥ b)", "relative_intensity": 4, "raman_active": true, "kinetic_energy": "O 57%, Al 42%"}, {"frequency_cm-1": 424, "symmetry": "A1 (∥ c)", "relative_intensity": 2, "raman_active": true, "kinetic_energy": "O 84%"}, {"frequency_cm-1": 480, "symmetry": "A1 (∥ c)", "relative_intensity": 0, "raman_active": true, "kinetic_energy": "O 87%"}, {"frequency_cm-1": 493, "symmetry": "B2 (∥ b)", "relative_intensity": 4, "raman_active": true, "kinetic_energy": "O 91%"}, {"frequency_cm-1": 496, "symmetry": "B1 (∥ a)", "relative_intensity": 0, "raman_active": true, "kinetic_energy": "O 88%"}, {"frequency_cm-1": 544, "symmetry": "A2", "relative_intensity": null, "raman_active": true, "kinetic_energy": "O 79%, Al 21%", "motion": "stretches Al–O"}, {"frequency_cm-1": 584, "symmetry": "A1 (∥ c)", "relative_intensity": 10, "raman_active": true, "kinetic_energy": "O 52%, Al 48%", "motion": "stretches Al–O"}, {"frequency_cm-1": 587, "symmetry": "B1 (∥ a)", "relative_intensity": 5, "raman_active": true, "kinetic_energy": "O 69%, Al 31%", "motion": "stretches Al–O"}, {"frequency_cm-1": 593, "symmetry": "A1 (∥ c)", "relative_intensity": 0, "raman_active": true, "kinetic_energy": "O 71%, Al 29%"}, {"frequency_cm-1": 597, "symmetry": "B2 (∥ b)", "relative_intensity": 14, "raman_active": true, "kinetic_energy": "O 64%, Al 36%", "motion": "stretches Al–O"}, {"frequency_cm-1": 600, "symmetry": "A1 (∥ c)", "relative_intensity": 15, "raman_active": true, "kinetic_energy": "O 69%, Al 31%"}, {"frequency_cm-1": 632, "symmetry": "B1 (∥ a)", "relative_intensity": 0, "raman_active": true, "kinetic_energy": "Al 71%, O 29%", "motion": "stretches Al–O"}, {"frequency_cm-1": 632, "symmetry": "A2", "relative_intensity": null, "raman_active": true, "kinetic_energy": "Al 59%, O 41%", "motion": "stretches Al–O"}, {"frequency_cm-1": 664, "symmetry": "B2 (∥ b)", "relative_intensity": 0, "raman_active": true, "kinetic_energy": "Al 70%, O 30%", "motion": "stretches Al–O"}, {"frequency_cm-1": 669, "symmetry": "A1 (∥ c)", "relative_intensity": 24, "raman_active": true, "kinetic_energy": "Al 57%, O 43%", "motion": "stretches Al–O"}, {"frequency_cm-1": 748, "symmetry": "B1 (∥ a)", "relative_intensity": 23, "raman_active": true, "kinetic_energy": "O 58%, Al 42%", "motion": "stretches Al–O"}, {"frequency_cm-1": 752, "symmetry": "B1 (∥ a)", "relative_intensity": 61, "raman_active": true, "kinetic_energy": "O 67%, Al 33%", "motion": "stretches Al–O"}, {"frequency_cm-1": 754, "symmetry": "A1 (∥ c)", "relative_intensity": 80, "raman_active": true, "kinetic_energy": "O 60%, Al 40%", "motion": "stretches Al–O"}, {"frequency_cm-1": 762, "symmetry": "B2 (∥ b)", "relative_intensity": 3, "raman_active": true, "kinetic_energy": "O 62%, Al 38%", "motion": "stretches Al–O"}, {"frequency_cm-1": 769, "symmetry": "A2", "relative_intensity": null, "raman_active": true, "kinetic_energy": "O 74%, Al 25%", "motion": "stretches Al–O"}, {"frequency_cm-1": 778, "symmetry": "A1 (∥ c)", "relative_intensity": 91, "raman_active": true, "kinetic_energy": "O 58%, Al 42%", "motion": "stretches Al–O"}, {"frequency_cm-1": 787, "symmetry": "B2 (∥ b)", "relative_intensity": 100, "raman_active": true, "kinetic_energy": "O 69%, Al 31%", "motion": "stretches Al–O"}, {"frequency_cm-1": 795, "symmetry": "B1 (∥ a)", "relative_intensity": 46, "raman_active": true, "kinetic_energy": "O 72%, Al 28%", "motion": "stretches Al–O"}, {"frequency_cm-1": 801, "symmetry": "B2 (∥ b)", "relative_intensity": 2, "raman_active": true, "kinetic_energy": "O 71%, Al 29%", "motion": "stretches Al–O"}, {"frequency_cm-1": 815, "symmetry": "A1 (∥ c)", "relative_intensity": 0, "raman_active": true, "kinetic_energy": "O 78%, Al 22%", "motion": "stretches Al–O"}, {"frequency_cm-1": 834, "symmetry": "A1 (∥ c)", "relative_intensity": 0, "raman_active": true, "kinetic_energy": "O 80%, Al 19%", "motion": "stretches Al–O"}, {"frequency_cm-1": 843, "symmetry": "A2", "relative_intensity": null, "raman_active": true, "kinetic_energy": "O 76%, Al 24%", "motion": "stretches Al–O"}, {"frequency_cm-1": 889, "symmetry": "B1 (∥ a)", "relative_intensity": 1, "raman_active": true, "kinetic_energy": "O 78%, Al 22%", "motion": "stretches Al–O"}, {"frequency_cm-1": 937, "symmetry": "B2 (∥ b)", "relative_intensity": 23, "raman_active": true, "kinetic_energy": "O 77%, Al 23%", "motion": "stretches Al–O"}]}, "structure": {"cell": {"a": 11.126, "b": 11.202, "c": 5.23}, "sites": [["Sr", "4d", 0.161, 0, 0], ["La", "4e", 0, 0.3363, 0.0176], ["Al", "4c", 0.25, 0.25, 0.5092], ["Al", "4d", 0.357, 0, 0.547], ["Al", "4e", 0, 0.1431, 0.4715], ["O", "2a", 0, 0, 0.3463], ["O", "2b", 0, 0.5, 0.6904], ["O", "4d", 0.3664, 0, 0.215], ["O", "4e", 0, 0.1496, 0.8021], ["O", "8f", 0.1238, 0.2134, 0.3189], ["O", "8f", 0.2082, 0.3742, 0.6951]], "relaxed_in": "r²SCAN", "starting_structure": "a calculated one from the Materials Project"}, "ground_state": {"method": "r²SCAN", "program": "dft", "energy_above_hull_meV_per_atom": 2, "magnetic_order": "none"}, "notes_on_the_results": {"notes": ["The second strongest line, at 778 cm⁻¹, is 91% as strong as the strongest, so a small error could make them change places.", "The Born charges, as means over directions and each element's atoms, are 2.47 for Sr, 3.88 for La, 2.54 for Al and −1.99 for O. A line's dipole needn't follow from the mean Born charges, since their principal values run from −2.78 to −1.56 for O."]}, "run_times": {"this_property": ["r²SCAN DFPT Γ-point phonons, permittivity and Born charges with their ground state (24 atoms, 24 k-points, further k-points of its own for the field's response): 52 s on 16 vCPUs (AMD EPYC)."]}}